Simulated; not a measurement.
{"formula": "La3ZnN", "space_group": "Pm-3m", "property": "electric field gradients and quadrupole couplings", "method": {"name": "r²SCAN+rVV10", "program": "dft", "known_error": "In our tests on 74 crystals, 83 quadrupole couplings of various elements lay typically 10% from the measured ones, and within 25% four times in five, though small ones can be far off."}, "notes": ["The gradients are for atoms at rest. Vzz is the tensor's principal value of largest size. A coupling is the size of eQVzz/h, for the isotope's tabulated quadrupole moment Q (Stone, IAEA, INDC(NDS)-0833, 2021)."], "caution": "The crystal's structure or ground state is in some doubt; see the notes after the results.", "structure": {"cell": {"a": 5.057}, "sites": [["La", "3c", 0, 0.5, 0.5], ["Zn", "1a", 0, 0, 0], ["N", "1b", 0.5, 0.5, 0.5]], "relaxed_in": "r²SCAN+rVV10", "starting_structure": "a calculated one from the Alexandria database"}, "values": {"sites": {"La": {"Vzz_1e21_V_per_m2": -30.9, "asymmetry": 0.0, "Vzz_axis": "along ⟨100⟩ (towards a neighbouring N)", "isotope": "139La", "quadrupole_coupling_size_MHz": 154, "highest_NQR_line_MHz": 32.9}, "Zn": {"Vzz_1e21_V_per_m2": 0.0}, "N": {"Vzz_1e21_V_per_m2": 0.0}}}, "ground_state": {"method": "r²SCAN+rVV10", "program": "dft", "energy_above_hull_meV_per_atom": 55, "magnetic_order": "none"}, "notes_on_the_results": {"notes": ["Among the atoms of La, Vzz lies along 3 different directions.", "The remaining notes are on the crystal's structure and ground state.", "The crystal lies 55 meV per atom above another structure of this formula, one from OQMD in space group Pnma."]}, "run_times": {"this_property": ["r²SCAN+rVV10 single point with electric field gradients, 2 runs (5 atoms): 17 s (1,458 k-points) and 23 s (3,456 k-points) on 4 vCPUs (Intel Xeon)."]}}